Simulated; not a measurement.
{"formula": "Mn2Pd2PtCu2", "space_group": "C2/m", "property": "magnetocrystalline anisotropy and orbital moments", "method": {"name": "r²SCAN with spin–orbit coupling, in the projected form, by second variation, summed by tetrahedra", "program": "dft", "known_error": "On 20 ferromagnetic metals in our tests, given their measured structures and orders, it had the measured easy direction for 16 and the anisotropy constant within a factor of two for 10, but another order can reverse its sign. r²SCAN has no unique form for spins that can tilt. On 60 random magnets with small cells, in the DFT code but with smearing, older PAW data and coarser k-meshes, the spin–orbit part in its multicollinear form, which we trust less, differed from the projected form's by a median of 21%, and had the other sign for 6. In the projected form, second variation came within 10% of self-consistent runs for 56 of the 58 of those that had both."}, "notes": ["In the calculated order, spins are opposed in all of the Mn–Mn pairs at 2.87 Å and in none at 3.64 Å. The real crystal's pattern can be another.", "With so heavy an element, second variation can be a third off a self-consistent result.", "The anisotropy is for 0 K, and includes the dipolar energy. We haven't tested the orbital moments against measurements.", "The remaining notes are on the crystal's structure and ground state.", "r²SCAN can give a metal moments that are too large, or that the real one lacks, and can choose the wrong order."], "values": {"anisotropy_constant_MJ_per_m3": 0.96, "anisotropy_energy_meV_per_magnetic_atom": 0.29, "easy_axis": "b", "hard_axis": "[0.32 0 1]", "direction_is_clear_of_the_k_point_error": true, "orbital_moments_μB": {"spins along b": {"Mn": 0.016, "Pt": 0.014, "Cu": 0.004}, "spins along [1 0 −0.41]": {"Mn": 0.015, "Pt": 0.005, "Cu": 0.005}}}, "structure": {"cell": {"a": 8.291, "b": 3.92, "c": 6.09, "beta": 99.4}, "sites": [["Mn", "4i", 0.2921, 0, 0.8464], ["Pd", "4i", 0.4161, 0, 0.2897], ["Pt", "2a", 0, 0, 0], ["Cu", "4i", 0.1366, 0, 0.4318]], "relaxed_in": "r²SCAN", "starting_structure": "a calculated one from the Alexandria database"}, "ground_state": {"method": "r²SCAN", "program": "dft", "energy_above_hull_meV_per_atom": 66, "magnetic_order": "antiferromagnetic"}, "notes_on_the_results": {"notes": ["Spin–orbit coupling is added to the collinear state by second variation. In r²SCAN the spin moments within atomic spheres are Mn ±4.05, Pt ±0.08, Cu ±0.05 μB.", "The easiest direction is b. Spins along [1 0 −0.41] cost 0.292 meV per magnetic atom more, and along [0.32 0 1], the hardest, 0.571. The barrier between the first two is K = 0.96 MJ/m³, to within about 0.05 from the k-points and how they are summed.", "In meV per magnetic atom, the energy along [1 0 −0.41] less that along b is made of +0.248 from spin–orbit coupling in second variation with smearing, +0.004 from removing the smearing and +0.040 from the dipolar fields between the atoms (without a sample's shape). Half the change in each element's spin–orbit energy is Mn +0.026, Pd −0.116, Pt +0.304, Cu +0.005. That splits what two elements cause together equally between them, and would add up to the first part if second order were exact.", "Orbital moments are means over a site's atoms, projected on orthogonalised (Löwdin) atomic orbitals, in second variation, and positive where parallel to the atom's spin.", "The dipolar part is summed over the spin density of the run without spin–orbit coupling. It leaves out each atom's field on itself, taking an atom to be all the points that lie nearest to it.", "In its projected form, r²SCAN sees the spin density only along the direction that is being tested, so a tilt of the spins away from that direction has no exchange field.", "The finest k-mesh has 1,800 points. The directions' energies are summed on it by tetrahedra, which have no smearing but converge more slowly with the k-mesh. The density, the spin and orbital moments and the elements' shares have a Gaussian smearing of 0.1 eV. The PAW data and the cutoff, of 627 eV, are the defaults of the DFT code."]}, "run_times": {"this_property": ["r²SCAN single point (14 atoms, 225 k-points, spin-polarised): 39 s on 8 vCPUs (Intel Xeon).", "NumPy and SciPy, dipolar sum over the spin density: 5 s on 8 vCPUs (Intel Xeon).", "r²SCAN single point with force-theorem magnetic anisotropy, continued from the converged state (14 atoms, 225 k-points, 1,800-point k-mesh for the non-self-consistent bands, spin-polarised): 8.7 min on 8 vCPUs (Intel Xeon).", "Together these used 76 vCPU-minutes."]}}